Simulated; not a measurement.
{"formula": "RbGa2P5O16", "space_group": "Pc", "property": "electric field gradients and quadrupole couplings", "method": {"name": "r²SCAN", "program": "dft", "known_error": "In our tests on 74 crystals, 83 quadrupole couplings of various elements lay typically 10% from the measured ones, and within 25% four times in five, though small ones can be far off."}, "notes": ["The gradients are for atoms at rest. Vzz is the tensor's principal value of largest size. A coupling is the size of eQVzz/h, for the isotope's tabulated quadrupole moment Q (Stone, IAEA, INDC(NDS)-0833, 2021). A site's number counts its element's sites in the structure's order.", "The remaining notes are on the crystal's structure and ground state.", "The gap in r²SCAN is typically 20 to 30% too narrow, by our tests."], "values": {"sites": {"Rb": {"Vzz_1e21_V_per_m2": 2.54, "asymmetry": 0.11, "isotope": "87Rb", "quadrupole_coupling_size_MHz": 8.2, "highest_NQR_line_MHz": 4.11}, "Ga1": {"Vzz_1e21_V_per_m2": -1.91, "asymmetry": 0.34, "Vzz_axis": "towards a neighbouring O", "isotope": "69Ga", "quadrupole_coupling_size_MHz": 7.9, "highest_NQR_line_MHz": 4.02}, "Ga2": {"Vzz_1e21_V_per_m2": -4.09, "asymmetry": 0.73, "Vzz_axis": "towards a neighbouring O", "isotope": "69Ga", "quadrupole_coupling_size_MHz": 16.9, "highest_NQR_line_MHz": 9.17}, "P1": {"Vzz_1e21_V_per_m2": -5.75, "asymmetry": 0.76}, "P2": {"Vzz_1e21_V_per_m2": -6.79, "asymmetry": 0.59}, "P3": {"Vzz_1e21_V_per_m2": -6.42, "asymmetry": 0.72}, "P4": {"Vzz_1e21_V_per_m2": 6.51, "asymmetry": 0.09}, "P5": {"Vzz_1e21_V_per_m2": 6.34, "asymmetry": 0.12}, "O1": {"Vzz_1e21_V_per_m2": 9.91, "asymmetry": 0.41, "isotope": "17O", "quadrupole_coupling_size_MHz": 6.13, "highest_NQR_line_MHz": 1.78}, "O2": {"Vzz_1e21_V_per_m2": 8.6, "asymmetry": 0.55, "isotope": "17O", "quadrupole_coupling_size_MHz": 5.32, "highest_NQR_line_MHz": 1.52}, "O3": {"Vzz_1e21_V_per_m2": 9.48, "asymmetry": 0.27, "isotope": "17O", "quadrupole_coupling_size_MHz": 5.87, "highest_NQR_line_MHz": 1.73}, "O4": {"Vzz_1e21_V_per_m2": 9.35, "asymmetry": 0.51, "isotope": "17O", "quadrupole_coupling_size_MHz": 5.79, "highest_NQR_line_MHz": 1.66}, "O5": {"Vzz_1e21_V_per_m2": 9.69, "asymmetry": 0.24, "isotope": "17O", "quadrupole_coupling_size_MHz": 6.0, "highest_NQR_line_MHz": 1.78}, "O6": {"Vzz_1e21_V_per_m2": 13.1, "asymmetry": 0.42, "isotope": "17O", "quadrupole_coupling_size_MHz": 8.14, "highest_NQR_line_MHz": 2.36}, "O7": {"Vzz_1e21_V_per_m2": 13.3, "asymmetry": 0.48, "isotope": "17O", "quadrupole_coupling_size_MHz": 8.22, "highest_NQR_line_MHz": 2.37}, "O8": {"Vzz_1e21_V_per_m2": 13.0, "asymmetry": 0.49, "isotope": "17O", "quadrupole_coupling_size_MHz": 8.02, "highest_NQR_line_MHz": 2.31}, "O9": {"Vzz_1e21_V_per_m2": 10.4, "asymmetry": 0.07, "isotope": "17O", "quadrupole_coupling_size_MHz": 6.45, "highest_NQR_line_MHz": 1.93}, "O10": {"Vzz_1e21_V_per_m2": 12.9, "asymmetry": 0.48, "isotope": "17O", "quadrupole_coupling_size_MHz": 8.01, "highest_NQR_line_MHz": 2.31}, "O11": {"Vzz_1e21_V_per_m2": 10.4, "asymmetry": 0.37, "isotope": "17O", "quadrupole_coupling_size_MHz": 6.44, "highest_NQR_line_MHz": 1.88}, "O12": {"Vzz_1e21_V_per_m2": 10.1, "asymmetry": 0.33, "isotope": "17O", "quadrupole_coupling_size_MHz": 6.22, "highest_NQR_line_MHz": 1.83}, "O13": {"Vzz_1e21_V_per_m2": 11.5, "asymmetry": 0.12, "isotope": "17O", "quadrupole_coupling_size_MHz": 7.1, "highest_NQR_line_MHz": 2.12}, "O14": {"Vzz_1e21_V_per_m2": 9.84, "asymmetry": 0.54, "isotope": "17O", "quadrupole_coupling_size_MHz": 6.09, "highest_NQR_line_MHz": 1.74}, "O15": {"Vzz_1e21_V_per_m2": 10.1, "asymmetry": 0.4, "isotope": "17O", "quadrupole_coupling_size_MHz": 6.25, "highest_NQR_line_MHz": 1.82}, "O16": {"Vzz_1e21_V_per_m2": 10.6, "asymmetry": 0.29, "isotope": "17O", "quadrupole_coupling_size_MHz": 6.58, "highest_NQR_line_MHz": 1.94}}}, "structure": {"cell": {"a": 7.41, "b": 9.221, "c": 10.209, "beta": 112.09}, "sites": [["Rb", "2a", 0.0032, 0.2033, 0.0069], ["Ga", "2a", 0.0625, 0.3687, 0.6021], ["Ga", "2a", 0.6218, 0.1384, 0.2094], ["P", "2a", 0.3755, 0.137, 0.6115], ["P", "2a", 0.4241, 0.2944, 0.8686], ["P", "2a", 0.477, 0.4565, 0.2284], ["P", "2a", 0.7136, 0.126, 0.5397], ["P", "2a", 0.8771, 0.4156, 0.2693], ["O", "2a", 0.1745, 0.1976, 0.5464], ["O", "2a", 0.2058, 0.2953, 0.8058], ["O", "2a", 0.3058, 0.4788, 0.6134], ["O", "2a", 0.3817, 0.024, 0.139], ["O", "2a", 0.4736, 0.2974, 0.2569], ["O", "2a", 0.4923, 0.177, 0.5169], ["O", "2a", 0.4995, 0.2156, 0.7582], ["O", "2a", 0.5075, 0.4554, 0.8715], ["O", "2a", 0.5255, 0.2295, 0.0093], ["O", "2a", 0.6657, 0.4941, 0.198], ["O", "2a", 0.701, 0.0626, 0.3997], ["O", "2a", 0.7662, 0.0116, 0.655], ["O", "2a", 0.8342, 0.2614, 0.586], ["O", "2a", 0.8476, 0.2537, 0.2507], ["O", "2a", 0.9531, 0.4637, 0.4218], ["O", "2a", 0.9924, 0.4659, 0.1841]], "relaxed_in": "r²SCAN", "starting_structure": "a measured one from the Crystallography Open Database"}, "ground_state": {"method": "r²SCAN", "program": "dft", "energy_above_hull_meV_per_atom": 0, "magnetic_order": "none"}, "notes_on_the_results": {"notes": ["By Löwdin's projections, Ga1's p orbital along the axis of Vzz holds 0.42 electrons, and the two across it 0.41 each on average; Ga2's p orbital along the axis of Vzz holds 0.42 electrons, and the two across it 0.41 each on average. These counts move charge from anions to cations, so they compare only between sites with like neighbours, and to about 0.03 electron. In our tests an imbalance of under 0.2 electron followed the gradient poorly."]}, "run_times": {"this_property": ["r²SCAN single point with electric field gradients (48 atoms, 60 k-points): 33 s on 16 vCPUs (AMD EPYC).", "r²SCAN single point (48 atoms, 60 k-points): 57 s on 16 vCPUs (AMD EPYC).", "Together these used 24 vCPU-minutes."]}}